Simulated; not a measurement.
{"formula": "Zr6C2O", "space_group": "Pnnm", "property": "orbital make-up of the electronic states", "method": {"name": "r²SCAN, with Löwdin's projections of the states", "program": "our DFT code", "known_error": "In our tests on 61 crystals, our DFT code and VASP agreed within 0.05 eV on a centre and 1 point on a share nine times in ten, but another choice of orbitals often changes a share by 10 to 60% of itself, and typically moves a centre by 0.1 eV, or by 0.3 for an early metal's d and 0.7 for a metal's p."}, "notes": ["Our DFT code projects the states on free atoms' orbitals, made orthogonal by Löwdin's method, and our own script averages over energy, so counts and shares are approximate.", "A shell's centre is the mean energy of the middle 80% of its filled states, over all its element's atoms, and its marks are the means around their 10% and 90% points. Its count includes its share of the bonds, so a formally empty shell has one too.", "What a shell has below the lowest energy that is counted, as in the 2s bands of N, O and F, is left out, so its count can be short.", "Energies are from the Fermi level, and states are counted down to −12 eV. A shell may have gaps between its marks, so its centre is a mean and needn't be a level. Weight in a distant band can pull a mark far out, and the centre too.", "Densities of states are of both spins, and are converged to about 5%, except beside narrow peaks and in dips. Those at the Fermi level are averaged over about 0.1 eV, so beside a steep edge they take in its tail.", "The rest of the states lies in shells that aren't named, such as most elements' outer s, or in no orbital, as between the atoms. Most metals' empty p shells aren't projected on, so their neighbours' counts and shares take in part of that weight."], "structure": {"cell": {"a": 5.338, "b": 5.688, "c": 9.919}, "sites": [["Zr", "4g", 0.2322, 0.1668, 0], ["Zr", "8h", 0.2469, 0.1712, 0.3349], ["C", "4e", 0, 0, 0.168], ["O", "2c", 0, 0.5, 0]], "relaxed_in": "r²SCAN", "starting_structure": "a calculated one from the Alexandria database"}, "values": {"filled_shells": {"Zr 4d": {"electrons_per_atom": 2.9, "centre_eV": -1.94, "lower_mark_eV": -6.3, "upper_mark_eV": -0.3}, "C 2p": {"electrons_per_atom": 3.3, "centre_eV": -3.27, "lower_mark_eV": -4.2, "upper_mark_eV": -1.9}, "O 2p": {"electrons_per_atom": 4.8, "centre_eV": -6.88, "lower_mark_eV": -7.0, "upper_mark_eV": -5.9}}, "states_at_the_fermi_level_per_eV_per_atom": 0.68, "mean_states_per_eV_per_atom_in_ranges_from_the_fermi_level": {"−1.5 to 0 eV": 0.79, "−0.3 to 0 eV": 0.69, "0 to 0.3 eV": 0.73, "0 to 1.5 eV": 0.51}, "shares_at_the_fermi_level_percent": {"Zr 4d": 80, "C 2p": 6, "O 2p": 1, "the rest": 13}, "states_at_the_fermi_level_per_eV_per_atom_of_its_element": {"Zr 4d": 0.82, "C 2p": 0.18, "O 2p": 0.08}}, "ground_state": {"method": "r²SCAN", "program": "our DFT code", "energy_above_hull_meV_per_atom": 69, "magnetic_order": "none"}, "notes_on_the_results": {"notes": ["Within 1.5 eV of the Fermi level the density of states, per eV and atom and averaged over about 0.1 eV, is highest (1.05) at −1.05 eV. It stays above half of that from −1.83 to +0.42 eV, which reaches beyond those 1.5 eV. Within 1.5 eV of the Fermi level it is lowest (0.30) at +1.00 eV."]}, "run_times": {"this_property": ["Our DFT code, r²SCAN single point with density of states (18 atoms, 168 k-points, 1,008-point k-mesh for the density of states): 44 s on 16 vCPUs (AMD EPYC)."]}}